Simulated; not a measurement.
{"formula": "NaCeO(PO4)", "space_group": "C2/c", "property": "spin–orbit splittings at the band edges", "method": {"name": "r²SCAN with spin–orbit coupling", "program": "dft", "known_error": "In our tests on 11 semiconductors with no atom heavier than tellurium, r²SCAN's split-off energies were typically 5% under the measured ones (in Carrier and Wei, arXiv:cond-mat/0403409), while its gaps are usually too narrow, and its spin splittings have had only one test against measurement (Sakano et al., arXiv:1205.3005)."}, "notes": ["The bands, and so the gap, were made self-consistent with spin–orbit coupling, with no atom moved.", "The crystal has an inversion, which with time reversal keeps every level twofold, so no band's spins are split.", "Coordinates of k are in the reciprocal axes of the conventional cell.", "The remaining notes are on the crystal's structure and ground state.", "The gap in r²SCAN is typically 20 to 30% too narrow, by our tests."], "structure": {"cell": {"a": 7.143, "b": 9.067, "c": 7.771, "beta": 112.97}, "sites": [["Na", "4e", 0, 0.3386, 0.25], ["Ce", "4a", 0, 0, 0], ["P", "4e", 0, 0.6715, 0.25], ["O", "4e", 0, 0.0879, 0.25], ["O", "8f", 0.0964, 0.2299, 0.6442], ["O", "8f", 0.1609, 0.4306, 0.89]], "relaxed_in": "r²SCAN", "starting_structure": "a calculated one from the Alexandria database"}, "values": {"r²SCAN_gap_without_the_coupling_eV": 2.3, "r²SCAN_gap_with_the_coupling_eV": 2.19, "valence_top_at": "near k = (0.47, 0, 0.02)", "conduction_bottom_at": "near k = (0.47, 0, 0.02)", "valence_spin_splitting_meV": 0, "valence_spin_splitting_coefficient_α_eV_Å": 0, "conduction_spin_splitting_meV": 0, "conduction_spin_splitting_coefficient_α_eV_Å": 0}, "ground_state": {"method": "r²SCAN", "program": "dft", "energy_above_hull_meV_per_atom": 43, "magnetic_order": "none"}, "notes_on_the_results": {"notes": ["Without the coupling, neither edge is a threefold level that lies clear of the other bands, so no split-off energy is given."]}, "run_times": {"this_property": ["r²SCAN+SOC single point with band energies (16 atoms, 45 k-points, with a search for the band edges over many further k-points): 29 s on 16 vCPUs (Intel Xeon)."]}}